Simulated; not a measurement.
{"formula": "CuSiO3", "space_group": "R-3", "property": "barrier to an ion's migration", "of": {"ion": "Cu", "charge": 2, "mechanism": "vacancy", "path": "the easiest"}, "method": {"name": "r²SCAN in a supercell, on paths from nudged elastic bands in the learned potential PET-OMat", "program": "The DFT code, with UPET 0.3.1 and ASE 3.30 for the paths"}, "notes": ["The barrier is the least energy, above the lowest form of one isolated vacancy, at which the hops that were found join into an endless path. The energy to make the vacancy, its binding to other defects, and zero-point motion are left out.", "The supercell has 60 atoms and repeats every 9.8 Å, with the crystal's lattice held. The vacancy is made by removing Cu²⁺, against a uniform background charge, so no polaron goes with it.", "The potential's own values and the size corrections come from structures that the learned potential PET-OMat relaxed and DFT didn't. The potential was trained on PBE, and has no notion of charge.", "Each energy has its own size correction, for the strain between the defect and its periodic copies, which the potential finds in a cell of 240 atoms. By a sum over point charges, the charge's interaction with its copies makes the barrier too high by about 0.6 eV divided by the static permittivity, which wasn't calculated.", "The search follows a limited number of forms and hops, and can miss a lower path.", "Fixed settings of the search for hops, unless a run says otherwise: BFGS relaxes the defect's forms to 0.015 eV/Å or for 150 steps, whichever comes first. A band starts with 5 to 9 images between its ends, and has springs of 1 eV/Å² and the improved tangent. FIRE moves it to 0.3 eV/Å or for 25 steps, and then, with its top image climbing and looser limits for the others, to 0.04 eV/Å or for 80 steps. A band that passes a resting place is split there. A top image that hasn't settled is then moved on its own, by BFGS. A hop is given up if its ends relax to other places, if over 0.12 eV/Å is left on its top image, or if an atom jumps over 2.2 Å between images. In a larger cell BFGS relaxes each form and saddle to 0.01 eV/Å or for 110 steps, with a saddle kept from moving along its band. Any band still running 120 minutes into the search is stopped, and so is any relaxation at 180 minutes.", "Fixed settings of DFT's correction of a hop: it takes up to 10 quasi-Newton steps, which start from the potential's force constants and move no atom over 0.2 Å. They end once the next is predicted to change the energy by under 0.02 eV, or 0.06 after the last that is allowed, and that change is added. A saddle whose first forces reach 0.15 eV/Å (rms) is also tested by a step off it.", "The remaining notes are on the crystal's structure and ground state.", "r²SCAN can choose the wrong magnetic order, or give one to a crystal that really has none."], "caution": "Some of these results are doubtful; see the notes after them.", "values": {"barrier_eV": 1.7, "path_crosses_the_crystal": "in all three directions", "hops_calculated_in_DFT": [{"between": "two Cu sites", "length_Å": 3.13, "saddle_above_the_lowest_form_eV": 1.7}], "neighbours_of_the_moving_ion": {"at_the_limiting_saddle": "2 O at 1.78 to 1.91 Å", "nearest_other_atom_there": "O at 2.72 Å", "nearest_O_there_had_they_not_moved": "1.45 to 2.05 Å", "nearest_O_when_it_is_on_its_lattice_site": "4 at 1.92 Å"}, "size_correction_in_the_barrier_eV": -0.16, "by_the_learned_potential_alone": {"barrier_eV": 1.63, "energies_along_the_limiting_hop_without_size_correction_eV": [0.0, 0.14, 1.03, 1.78, 1.24, 0.21, 0.02], "limiting_hop_bows_by_Å": 0.3}}, "structure": {"cell": {"a": 14.459, "c": 7.736}, "sites": [["Cu", "18f", 0.0101, 0.4089, 0.4448], ["Si", "18f", 0.0423, 0.825, 0.5373], ["O", "18f", 0.0166, 0.7173, 0.4304], ["O", "18f", 0.0574, 0.5544, 0.3751], ["O", "18f", 0.0707, 0.1817, 0.4154]], "relaxed_in": "r²SCAN", "starting_structure": "a measured one from the Crystallography Open Database"}, "ground_state": {"method": "r²SCAN", "program": "dft", "energy_above_hull_meV_per_atom": 50, "magnetic_order": "antiferromagnetic"}, "notes_on_the_results": {"notes": ["The path that was followed crosses the crystal along c. With other hops, which only the potential followed here and puts no higher than the limiting one, a path crosses the crystal in all three directions.", "The supercell's net moment is 1.0 μB with the vacancy at rest, and 1.0 at the saddle, where the moving Cu has 0.6. Each was started from one pattern of spins, and other states of the spins or orbitals, which weren't searched, could shift the barrier. Hops that differ only in the spins of their two sites count as one, so another of them may be lower.", "On the potential's vacancy and saddle, r²SCAN found forces of 0.68 eV/Å (rms). Relaxing them in r²SCAN moved atoms by up to 0.19 Å. That took 2 steps for the vacancy and 2 steps for the saddle.", "Joining hops into one network in all three directions takes 1.70 eV, by a calculation that rests partly on structures which only the potential relaxed.", "For such a defect a potential can be much farther from DFT than for a simple ion in a salt. To the potential this lattice is squeezed, with a mean pressure of 2.6 GPa, which can shift its own values. PET-OMat takes no spins as input, and learned mostly from parallel ones.", "In the supercell the potential has 1.78 eV for the saddle that limits its own easiest path, and on the same structures, with no atom moved, a second potential, MACE-MPA-0, has 1.73 eV.", "The remaining notes are on the crystal's structure and ground state.", "Without a U, the gap in r²SCAN of a compound with moments on an open d shell can be several times too narrow."]}, "run_times": {"this_property": ["The learned potential PET-OMat, relaxations and nudged elastic bands for a vacancy's hops (59 atoms, at least 2 paths, minima and saddles relaxed again with 239 atoms): 2.5 min on 16 vCPUs (AMD EPYC).", "The learned potential PET-OMat, finite-difference Hessian to precondition DFT's steps, 2 runs (59 atoms): 37 s each on 4 vCPUs (AMD EPYC).", "r²SCAN single point, 7 runs (59 atoms, 1 k-point, spin-polarised, charged cell): 65 to 95 s each on 4 vCPUs (Intel Xeon), summing to 9.3 min.", "Together these used 83 vCPU-minutes."]}}